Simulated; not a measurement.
{"molecule": "NbCl4(NHMe)", "what": "How tetrachloro(methylamido)niobium ionises, takes up an electron and breaks into ions, in the gas", "formula": "CH4Cl4NNb", "ligands": {"NHMe": "methylamido"}, "about": "Each species is calculated as one molecule in vacuum, in its lowest form found. Molecules are chosen to fill series, and some have never been made.", "series": ["The ions of NbCl4X, in the gas", "Ions by the loss of Cl from NbCl4X, in the gas", "Ions by the loss of X from NbCl4X, in the gas"], "method": {"program": "PySCF 2.15.1, with density fitting. Our own code converges most of its orbitals, by direct minimisation, moves the atoms, and does some of its sums in a faster order.", "structures": "Relaxed in ωB97X-D3(BJ) and def2-TZVP (def2-SVP on C and H past 12 atoms), with core potentials beyond Kr, and with diffuse s and p functions for an anion. Differences of its forces gave the harmonic vibrations. Hirshfeld's charges and spins rest on spherical, spin-restricted Hartree–Fock atoms in their ground configurations, with fractional fillings.", "search": "A neutral's shapes, conformers and spins were searched with the learned potential OrbMol-v2, and then with DFT. Each ion was relaxed in its likely spins, first in def2-SVP, from the neutral's structure, from forms that the potential proposed and, with up to 8 atoms, from stretched and bent ones. It's the lowest form that any start reached, even if its bonds changed. Other isomers weren't searched for, and may lie lower.", "energies": "Differences of single points on those structures, with all electrons and scalar relativity (X2C), in x2c-TZVPPall with diffuse s, p and d functions (on H, x2c-TZVPall with a diffuse s). Each electronic state is the lowest found in ωB97X-D3(BJ), and the other methods start from it. Open shells are unrestricted, and so is a singlet where that was found to lower it. The main method is ωB97M-V, whose VV10 term is added after convergence, and B2GP-PLYP is a double hybrid. Each species has the spin that is lowest in ωB97M-V, unless all three other functionals put another lower. PBE0, and r²SCAN more so, tend to spread a hole or an extra electron too widely, which makes such ions too stable. An anion counts only if it holds its electron, in ωB97M-V and at its own structure, since the energy of one that doesn't depends on the basis.", "CCSD(T)": "On BHandHLYP's determinant of the same state, in x2c-QZVPPall with diffuse s to f functions (on H, x2c-TZVPPall with diffuse s and p). The empty orbitals are cut to the natural ones with fillings over about 10⁻⁴, and MP2 adds the rest. The valence is correlated, with the outer core of groups 1 to 12 and the filled d shell of groups 13 and 14. It isn't extrapolated to a complete basis.", "shared_terms": "Every method's value includes the same spin–orbit shift, from two-component X2C with Boettger's screening, in a split-valence basis, with 30% exact and 70% non-collinear Slater exchange, whose spin part is scaled where a transition metal's spin would otherwise change. In tests that scaling itself lowered a state by up to 0.14 eV (2% of an ionisation energy), and which states had it isn't recorded. The shift can also miss much of a degenerate level's lowering, which matters most in small radicals of heavy metals. Adiabatic values and thresholds are for 0 K, with the same unscaled zero-point energies. Vertical ones have none. An affinity is positive where the anion lies below the neutral.", "neutrals_whose_search_was_refined_in_PBE0-D3(BJ)_in_dft": ["NbCl4(NHMe)", "NbCl4", "NHMe"]}, "checks_against_measurements": ["On 24 measured vertical ionisation energies of transition metals' compounds (d⁰ and d¹⁰ halides and oxides, metallocenes and two carbonyls), ωB97M-V is off by a mean of 0.22 eV (2.3%), which passes the limit of 5% that was set beforehand, as do its trends. It had no case like this one, so this counts as unchecked.", "On 23 measured adiabatic ionisation energies of transition metals' compounds (small oxides, carbonyls, Cp compounds and three monofluorides), ωB97M-V is off by a mean of 0.22 eV (2.9%), which passes the limit of 5% that was set beforehand, as do its trends. It had no case like this one, so this counts as unchecked.", "On 36 measured adiabatic electron affinities of transition metals' compounds (mostly oxides and carbonyls, with only two halides), ωB97M-V is off by a mean of 0.20 eV (9.8%), which passes the limit of 12% that was set beforehand, as do its trends. It had no case like this one, so this counts as unchecked.", "On 14 measured vertical detachment energies (two thirds of them of metal halides' closed-shell anions), ωB97M-V is off by a mean of 0.13 eV (2.7%), but that is too few to judge. It gave no value for 1 more. Its mean signed error is -2.0%, and its largest is 0.22 eV. Its differences between related molecules are 17% off, and 5 of the 5 that are clearly not zero have the right sign. The other methods' mean errors are PBE0-D3(BJ) 11.1% on 14, r²SCAN-D4 15.0% on 14, B2GP-PLYP-D3(BJ) 5.4% on 14, CCSD(T) 1.2% on 14.", "On 16 measured thresholds of dissociative ionisation (of halomethanes, three hydrides and three carbonyls), ωB97M-V is off by a mean of 0.25 eV (2.1%), which passes the limit of 3% that was set beforehand, as do its trends. It had no case like this one, so this counts as unchecked.", "Vertical affinities and the other thresholds have no check of their own."], "check_of_the_search": "120 of these molecules, of up to 25 atoms, were drawn at random and calculated again from other starts, with twice the search. Of 63 main-group ones, 59 kept their ionisation energies and adiabatic affinity within 0.05 eV (about 0.5% of an ionisation energy), and in 1 a value changed by over 0.2 eV or only one search found the ion. Of 57 with a transition metal, 54 kept their ionisation energies and adiabatic affinity within 0.05 eV (about 0.5% of an ionisation energy), and in none a value changed by over 0.2 eV or only one search found the ion.", "check_in_a_second_code": "Psi4 1.11 repeated ωB97M-V's single points for 56 small molecules drawn at random, from its own first guess and with no search for the electronic state. Of 99 adiabatic ionisation energies and affinities, 88 agree within 0.02 eV (about 0.2% of an ionisation energy, or 1% of an affinity), and 9 differ by over 0.1 eV. In 8 of those Psi4's total energies are the higher, as they would be if it stopped in a higher state. The median difference is 0.3 meV. ", "doubts": ["Some of these results are doubtful; see the notes after them."], "ionisation": {"vertical_ionisation_energy": {"eV": {"ωB97M-V": 10.06, "PBE0-D3(BJ)": 9.81, "r²SCAN-D4": 9.64, "B2GP-PLYP-D3(BJ)": 10.03, "CCSD(T)": 10.14}, "agreement": "They agree on its sign, and span 0.50 eV (5% of ωB97M-V's).", "of_which_eV": {"spin–orbit": 0.0}}, "adiabatic_ionisation_energy": {"eV": {"ωB97M-V": 8.82, "PBE0-D3(BJ)": 8.67, "r²SCAN-D4": 8.57, "B2GP-PLYP-D3(BJ)": 8.79, "CCSD(T)": 8.91}, "agreement": "They agree on its sign, and span 0.34 eV (4% of ωB97M-V's).", "of_which_eV": {"zero-point": -0.04, "spin–orbit": 0.0}}, "the_ion's_relaxation_from_the_neutral's_structure_in_ωB97M-V_eV": -1.2, "the_orbital_that_is_emptied_in_ωB97M-V": {"percent_on": {"N 2p": 62, "Cl 3p": 17, "H 1s": 8, "Nb 4d": 7}, "rms_radius_Å": 1.8, "without_that_electron_it_is_a": "doublet"}}, "attachment": {"vertical_electron_affinity": {"eV": {"ωB97M-V": 2.59, "PBE0-D3(BJ)": 2.42, "r²SCAN-D4": 2.18, "B2GP-PLYP-D3(BJ)": 2.3, "CCSD(T)": 2.43}, "agreement": "They agree on its sign, and span 0.41 eV (16% of ωB97M-V's).", "of_which_eV": {"spin–orbit": 0.01}}, "adiabatic_electron_affinity": {"eV": {"ωB97M-V": 2.99, "PBE0-D3(BJ)": 2.78, "r²SCAN-D4": 2.6, "B2GP-PLYP-D3(BJ)": 2.68, "CCSD(T)": 2.82}, "agreement": "They agree on its sign, and span 0.39 eV (13% of ωB97M-V's).", "of_which_eV": {"zero-point": 0.02, "spin–orbit": 0.0}}, "anion's_vertical_detachment_energy": {"eV": {"ωB97M-V": 3.24, "PBE0-D3(BJ)": 3.02, "r²SCAN-D4": 2.75, "B2GP-PLYP-D3(BJ)": 2.89, "CCSD(T)": 3.03}, "agreement": "They agree on its sign, and span 0.49 eV (15% of ωB97M-V's).", "of_which_eV": {"spin–orbit": 0.0}}, "the_ion's_relaxation_from_the_neutral's_structure_in_ωB97M-V_eV": -0.38, "the_extra_electron's_orbital_in_the_relaxed_anion_in_ωB97M-V": {"percent_on": {"Nb 4d": 73, "Cl 3p": 18, "beyond the free atoms' filled and partly filled shells": 6}, "rms_radius_Å": 1.6, "without_that_electron_it_is_a": "singlet"}}, "breaking": {"a_threshold_is": "The least energy that an electron has to bring, for two parts at rest in their lowest forms. An ion can appear later than that, since no barrier or rate of breaking is calculated, and attachment happens only at the molecule's resonances, which aren't calculated either. A negative threshold means that the step gives out energy. To break a bond into neutrals or an ion pair, an electron usually has to excite the molecule first, which can take several eV more than the energy given. Only the breaks that are listed were calculated, and another, such as one within a ligand or the loss of H2 or HX, may need less.", "breaks": [{"parts": [{"species": "NbCl3(NHMe)", "name": "trichloro(methylamido)niobium", "spins": {"NbCl3(NHMe)": "doublet", "NbCl3(NHMe)⁺": "singlet", "NbCl3(NHMe)⁻": "triplet"}, "in_ωB97M-V_eV": {"adiabatic ionisation energy": 7.31, "adiabatic electron affinity": 1.79}}, {"species": "Cl", "name": "chlorine atom", "spins": {"Cl": "doublet", "Cl⁺": "triplet", "Cl⁻": "singlet"}, "in_ωB97M-V_eV": {"adiabatic ionisation energy": 12.99, "adiabatic electron affinity": 3.59}}], "thresholds": [{"bond dissociation energy at 0 K": "NbCl4(NHMe) → NbCl3(NHMe) + Cl", "eV": {"ωB97M-V": 2.92, "PBE0-D3(BJ)": 3.01, "r²SCAN-D4": 3.24, "B2GP-PLYP-D3(BJ)": 3.15, "CCSD(T)": 3.08}, "agreement": "They agree on its sign, and span 0.32 eV (11% of ωB97M-V's).", "of_which_eV": {"zero-point": -0.06, "spin–orbit": -0.04}}, {"dissociative ionisation": "e⁻ + NbCl4(NHMe) → NbCl3(NHMe)⁺ + Cl + 2 e⁻", "eV": {"ωB97M-V": 10.23, "PBE0-D3(BJ)": 10.19, "r²SCAN-D4": 10.24, "B2GP-PLYP-D3(BJ)": 10.19, "CCSD(T)": 10.24}, "agreement": "They agree on its sign, and span 0.05 eV (0% of ωB97M-V's).", "of_which_eV": {"zero-point": -0.04, "spin–orbit": -0.04}, "dissociation_energy_of_NbCl4(NHMe)⁺_into_these_in_ωB97M-V_eV": 1.41}, {"dissociative ionisation": "e⁻ + NbCl4(NHMe) → NbCl3(NHMe) + Cl⁺ + 2 e⁻", "eV": {"ωB97M-V": 15.9, "PBE0-D3(BJ)": 15.98, "r²SCAN-D4": 16.26, "B2GP-PLYP-D3(BJ)": 16.04, "CCSD(T)": 15.98}, "agreement": "They agree on its sign, and span 0.36 eV (2% of ωB97M-V's).", "of_which_eV": {"zero-point": -0.06, "spin–orbit": -0.01}, "dissociation_energy_of_NbCl4(NHMe)⁺_into_these_in_ωB97M-V_eV": 7.09}, {"dissociative attachment": "e⁻ + NbCl4(NHMe) → NbCl3(NHMe)⁻ + Cl", "eV": {"ωB97M-V": 1.13, "PBE0-D3(BJ)": 1.37, "r²SCAN-D4": 1.69, "B2GP-PLYP-D3(BJ)": 1.58, "CCSD(T)": 1.41}, "agreement": "They agree on its sign, and span 0.56 eV (50% of ωB97M-V's).", "of_which_eV": {"zero-point": -0.1, "spin–orbit": -0.04}, "dissociation_energy_of_NbCl4(NHMe)⁻_into_these_in_ωB97M-V_eV": 4.12}, {"dissociative attachment": "e⁻ + NbCl4(NHMe) → NbCl3(NHMe) + Cl⁻", "eV": {"ωB97M-V": -0.67, "PBE0-D3(BJ)": -0.51, "r²SCAN-D4": -0.34, "B2GP-PLYP-D3(BJ)": -0.36, "CCSD(T)": -0.45}, "agreement": "They agree on its sign, and span 0.33 eV (49% of ωB97M-V's).", "of_which_eV": {"zero-point": -0.06, "spin–orbit": 0.0}, "dissociation_energy_of_NbCl4(NHMe)⁻_into_these_in_ωB97M-V_eV": 2.32}, {"ion pair": "e⁻ + NbCl4(NHMe) → NbCl3(NHMe)⁺ + Cl⁻ + e⁻", "eV": {"ωB97M-V": 6.65, "PBE0-D3(BJ)": 6.67, "r²SCAN-D4": 6.67, "B2GP-PLYP-D3(BJ)": 6.69, "CCSD(T)": 6.72}, "agreement": "They agree on its sign, and span 0.07 eV (1% of ωB97M-V's).", "of_which_eV": {"zero-point": -0.04, "spin–orbit": 0.0}}]}, {"parts": [{"species": "NbCl4", "name": "niobium tetrachloride", "spins": {"NbCl4": "doublet", "NbCl4⁺": "singlet", "NbCl4⁻": "triplet"}, "in_ωB97M-V_eV": {"adiabatic ionisation energy": 7.92, "adiabatic electron affinity": 2.69}}, {"species": "NHMe", "name": "methylaminyl radical", "spins": {"NHMe": "doublet", "NHMe⁺": "singlet", "NHMe⁻": "singlet"}, "in_ωB97M-V_eV": {"adiabatic ionisation energy, to NHMe⁺ (rearranged)": 5.94, "adiabatic electron affinity": 0.39}, "notes": ["NHMe⁺ has 1 stretched or broken C–H bond (2.00 Å) and 1 new N–H contact at a bonding distance (1.02 Å).", "In the search's def2-SVP, the lowest form with the neutral's bonds is a triplet 3.9 eV higher, which may not be a minimum."]}], "thresholds": [{"bond dissociation energy at 0 K": "NbCl4(NHMe) → NbCl4 + NHMe", "eV": {"ωB97M-V": 2.51, "PBE0-D3(BJ)": 2.53, "r²SCAN-D4": 2.61, "B2GP-PLYP-D3(BJ)": 2.81, "CCSD(T)": 2.78}, "agreement": "They agree on its sign, and span 0.30 eV (12% of ωB97M-V's).", "of_which_eV": {"zero-point": -0.16, "spin–orbit": 0.0}}, {"dissociative ionisation": "e⁻ + NbCl4(NHMe) → NbCl4⁺ + NHMe + 2 e⁻", "eV": {"ωB97M-V": 10.43, "PBE0-D3(BJ)": 10.31, "r²SCAN-D4": 10.2, "B2GP-PLYP-D3(BJ)": 10.43, "CCSD(T)": 10.52}, "agreement": "They agree on its sign, and span 0.32 eV (3% of ωB97M-V's).", "of_which_eV": {"zero-point": -0.13, "spin–orbit": 0.0}, "dissociation_energy_of_NbCl4(NHMe)⁺_into_these_in_ωB97M-V_eV": 1.61}, {"dissociative ionisation": "e⁻ + NbCl4(NHMe) → NbCl4 + NHMe⁺ (rearranged) + 2 e⁻", "eV": {"ωB97M-V": 8.45, "PBE0-D3(BJ)": 8.63, "r²SCAN-D4": 8.81, "B2GP-PLYP-D3(BJ)": 8.76, "CCSD(T)": 8.74}, "agreement": "They agree on its sign, and span 0.36 eV (4% of ωB97M-V's).", "of_which_eV": {"zero-point": -0.01, "spin–orbit": 0.0}, "dissociation_energy_of_NbCl4(NHMe)⁺_into_these_in_ωB97M-V_eV": -0.37}, {"dissociative attachment": "e⁻ + NbCl4(NHMe) → NbCl4⁻ + NHMe", "eV": {"ωB97M-V": -0.19, "PBE0-D3(BJ)": -0.01, "r²SCAN-D4": 0.19, "B2GP-PLYP-D3(BJ)": 0.31, "CCSD(T)": 0.2}, "agreement": "They disagree on its sign, and span 0.50 eV (263% of ωB97M-V's).", "of_which_eV": {"zero-point": -0.18, "spin–orbit": 0.0}, "dissociation_energy_of_NbCl4(NHMe)⁻_into_these_in_ωB97M-V_eV": 2.81}, {"dissociative attachment": "e⁻ + NbCl4(NHMe) → NbCl4 + NHMe⁻", "eV": {"ωB97M-V": 2.12, "PBE0-D3(BJ)": 2.26, "r²SCAN-D4": 2.36, "B2GP-PLYP-D3(BJ)": 2.45, "CCSD(T)": 2.34}, "agreement": "They agree on its sign, and span 0.33 eV (16% of ωB97M-V's).", "of_which_eV": {"zero-point": -0.21, "spin–orbit": 0.0}, "dissociation_energy_of_NbCl4(NHMe)⁻_into_these_in_ωB97M-V_eV": 5.11}, {"ion pair": "e⁻ + NbCl4(NHMe) → NbCl4⁻ + NHMe⁺ (rearranged) + e⁻", "eV": {"ωB97M-V": 5.76, "PBE0-D3(BJ)": 6.08, "r²SCAN-D4": 6.38, "B2GP-PLYP-D3(BJ)": 6.26, "CCSD(T)": 6.16}, "agreement": "They agree on its sign, and span 0.62 eV (11% of ωB97M-V's).", "of_which_eV": {"zero-point": -0.04, "spin–orbit": 0.0}}]}], "notes": ["In ωB97M-V the lowest dissociative ionisation here is e⁻ + NbCl4(NHMe) → NbCl4 + NHMe⁺ (rearranged) + 2 e⁻, at 8.45 eV. It's the lowest in the other methods too.", "Of the thresholds given, the lowest whose ion keeps its own bonds is e⁻ + NbCl4(NHMe) → NbCl3(NHMe)⁺ + Cl + 2 e⁻, at 10.23 eV.", "In ωB97M-V the form found of NbCl4(NHMe)⁺ lies 0.37 eV above NbCl4 and NHMe⁺ (rearranged), so it's at best metastable, and a loose complex of those would be lower.", "In ωB97M-V the lowest dissociative attachment here is e⁻ + NbCl4(NHMe) → NbCl3(NHMe) + Cl⁻, at -0.67 eV. It's the lowest in the other methods too."]}, "structures": [{"species": "NbCl4(NHMe)", "spin": "singlet", "in_ωB97X-D3(BJ)": {"parts": [{"part": "Nb", "count": 1, "Hirshfeld_charge_e": 0.78}, {"part": "Cl", "count": 2, "distances_Å": {"Nb–Cl": 2.284}, "Hirshfeld_charge_e": -0.18}, {"part": "Cl", "count": 1, "distances_Å": {"Nb–Cl": 2.326}, "Hirshfeld_charge_e": -0.21}, {"part": "Cl", "count": 1, "distances_Å": {"Nb–Cl": 2.309}, "Hirshfeld_charge_e": -0.17}, {"part": "NHMe", "count": 1, "distances_Å": {"Nb–N": 1.92}, "Hirshfeld_charge_e": -0.04}], "angles_degrees": {"Cl–Nb–Cl": [91, 125, 174], "Cl–Nb–N": [87, 118]}, "zero_point_energy_eV": 1.635, "atoms_Å": "Nb 0.000 0.000 0.000; Cl -1.505 1.650 -0.477; Cl -1.618 -1.642 -0.307; Cl 1.729 1.526 0.115; Cl 0.465 -0.766 2.100; C 2.206 -0.509 -2.148; N 0.943 -0.801 -1.469; H 3.041 -0.570 -1.450; H 2.360 -1.235 -2.949; H 2.188 0.493 -2.578; H 0.464 -1.599 -1.862"}}, {"species": "NbCl4(NHMe)⁺", "spin": "doublet", "⟨S²⟩_in_ωB97M-V": 0.76, "starts_relaxed": {"by the learned potential": 22, "by DFT": 2}, "in_ωB97X-D3(BJ)": {"parts": [{"part": "Nb", "count": 1, "Hirshfeld_charge_e": 0.82, "Hirshfeld_spin": 0.01}, {"part": "Cl", "count": 4, "distances_Å": {"Nb–Cl": 2.226}, "Hirshfeld_charge_e": -0.04, "Hirshfeld_spin": 0.01}, {"part": "NHMe", "count": 1, "distances_Å": {"Nb–N": 2.282}, "Hirshfeld_charge_e": 0.3, "Hirshfeld_spin": 0.93}], "angles_degrees": {"Cl–Nb–Cl": [97, 98, 117, 119], "Cl–Nb–N": [82, 180]}, "zero_point_energy_eV": 1.598, "atoms_Å": "Nb 0.000 0.000 0.000; Cl -0.529 -1.747 1.274; Cl -0.790 2.001 0.561; Cl 2.084 0.263 0.720; Cl 0.446 -0.341 -2.151; C -2.838 0.477 -1.723; N -2.142 -0.285 -0.734; H -3.770 0.870 -1.294; H -2.226 1.289 -2.109; H -3.140 -0.190 -2.544; H -2.725 -1.030 -0.351"}}, {"species": "NbCl4(NHMe)⁻", "spin": "doublet", "⟨S²⟩_in_ωB97M-V": 0.75, "starts_relaxed": {"by the learned potential": 22, "by DFT": 2}, "in_ωB97X-D3(BJ)": {"parts": [{"part": "Nb", "count": 1, "Hirshfeld_charge_e": 0.59, "Hirshfeld_spin": 0.82}, {"part": "Cl", "count": 2, "distances_Å": {"Nb–Cl": 2.355}, "Hirshfeld_charge_e": -0.32, "Hirshfeld_spin": 0.01}, {"part": "Cl", "count": 1, "distances_Å": {"Nb–Cl": 2.435}, "Hirshfeld_charge_e": -0.39, "Hirshfeld_spin": 0.05}, {"part": "Cl", "count": 1, "distances_Å": {"Nb–Cl": 2.423}, "Hirshfeld_charge_e": -0.36, "Hirshfeld_spin": 0.06}, {"part": "NHMe", "count": 1, "distances_Å": {"Nb–N": 1.941}, "Hirshfeld_charge_e": -0.22, "Hirshfeld_spin": 0.05}], "angles_degrees": {"Cl–Nb–Cl": [90, 133, 179], "Cl–Nb–N": [86, 93, 113, 114]}, "zero_point_energy_eV": 1.614, "atoms_Å": "Nb 0.000 0.000 0.000; Cl -1.632 1.485 -0.823; Cl -1.586 -1.841 -0.158; Cl 1.605 1.811 0.120; Cl 0.608 -0.689 2.169; C 2.226 -0.639 -2.101; N 0.989 -0.917 -1.396; H 2.960 -1.440 -1.942; H 2.055 -0.546 -3.182; H 2.654 0.294 -1.740; H 0.564 -1.786 -1.699"}}], "notes_on_the_results": {"doubts": ["ωB97M-V is 0.40 eV from CCSD(T) for e⁻ + NbCl4(NHMe) → NbCl4⁻ + NHMe⁺ (rearranged) + e⁻ (and over 0.35 eV for 1 more threshold), so the main value is unsure.", "CCSD(T) is unsure, since its triples move it by 0.71 eV for e⁻ + NbCl4(NHMe) → NbCl4⁻ + NHMe (and over 0.6 eV for 2 more thresholds)."]}, "run_times": ["ωB97X-D3(BJ) relaxations of a neutral species, with its vibrations, and its single points in four functionals and with spin–orbit coupling, and its ions at that structure, its Hartree–Fock orbitals and its dipole in small fields, in PySCF, 3 runs (5 to 11 atoms): 630 to 1,526 s each on 8 vCPUs (AMD EPYC, Intel Xeon).", "CCSD(T) in a quadruple-zeta basis, in PySCF, 12 runs (10 to 11 atoms): 474 to 13,589 s each on 32 vCPUs (AMD EPYC, Intel Xeon).", "search over the ions' shapes, conformers and spins, with the learned potential OrbMol-v2, 4 runs (5 to 11 atoms): 20 to 49 s each on 4 vCPUs (AMD EPYC).", "ωB97X-D3(BJ) relaxations of a cation, with its vibrations, and its single points in four functionals and with spin–orbit coupling, in PySCF, 3 runs (5 to 11 atoms): 437 to 1,711 s each on 8 vCPUs (AMD EPYC, Intel Xeon).", "ωB97X-D3(BJ) relaxations of an anion, with its vibrations, and its single points in four functionals and with spin–orbit coupling, in PySCF, 3 runs (5 to 11 atoms): 1,121 to 2,113 s each on 8 vCPUs (AMD EPYC).", "search over shapes, conformers and spins, with the learned potential OrbMol-v2 (10 atoms): 21 s on 4 vCPUs (AMD EPYC).", "ωB97X-D3(BJ) relaxations of a neutral species, with its vibrations, and its single points in four functionals and with spin–orbit coupling, and its ions at that structure, its Hartree–Fock orbitals and its dipole in small fields, in PySCF, 2 runs (1 to 6 atoms): 20 to 126 s each on 4 vCPUs (AMD EPYC).", "CCSD(T) in a quadruple-zeta basis, in PySCF, 6 runs (1 to 6 atoms): 6 to 38 s each on 4 vCPUs (AMD EPYC).", "ωB97X-D3(BJ) relaxations of a cation, with its vibrations, and its single points in four functionals and with spin–orbit coupling, in PySCF, 2 runs (1 to 6 atoms): 14 to 101 s each on 4 vCPUs (AMD EPYC).", "ωB97X-D3(BJ) relaxations of an anion, with its vibrations, and its single points in four functionals and with spin–orbit coupling, in PySCF, 2 runs (1 to 6 atoms): 13 to 78 s each on 4 vCPUs (AMD EPYC).", "CCSD(T) in a quadruple-zeta basis, in PySCF, 6 runs (5 atoms): 268 to 3,658 s each on 16 vCPUs (AMD EPYC, Intel Xeon)."]}